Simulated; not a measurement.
{"formula": "Ta2Co2AlSb", "space_group": "I-42d", "property": "surface energy and band edges", "of": {"face": "(0 0 1)", "terminations": ["2 Co, with Ta2AlSb at 1.45 Å beneath it as cut", "Ta2AlSb, with 2 Co at 1.45 Å beneath it as cut"]}, "method": {"name": "r²SCAN on a slab", "program": "dft"}, "notes": ["The slab's two sides differ, so its energy and stress are their means, and any pair of numbers is in the order of the terminations.", "The slab is bare and stoichiometric. A learned potential (PET-OMat) chose its cut.", "The values leave out spin–orbit coupling.", "The remaining notes are on the crystal's structure and ground state.", "r²SCAN puts the magnetic metals Cr, Fe and Co too low in energy beside many of their compounds, so one that has been made can seem unstable, most of all where that element is among its competing phases.", "In an intermetallic compound, boride, carbide or silicide of a transition metal, the gap in r²SCAN can be too wide as well as too narrow."], "caution": "Some of these results are doubtful; see the notes after them.", "structure": {"cell": {"a": 5.818, "c": 11.63}, "sites": [["Ta", "8c", 0, 0, 0.2434], ["Co", "8d", 0.2466, 0.25, 0.125], ["Al", "4a", 0, 0, 0], ["Sb", "4b", 0, 0, 0.5]], "relaxed_in": "r²SCAN", "starting_structure": "a calculated one from the Open Quantum Materials Database", "slab": {"atoms": 36, "thickness_A": 17.4, "surface_cell": {"a": 5.82, "b": 5.82, "gamma": 90.0}}}, "values": {"mean_surface_energy_J_per_m2": null, "ionisation_energy_eV": null, "electron_affinity_eV": null}, "ground_state": {"method": "r²SCAN", "program": "dft", "energy_above_hull_meV_per_atom": 51, "magnetic_order": "none"}, "notes_on_the_results": {"notes": ["As cut, the slab has an electric field inside, from a polar cut or from charge that passes between its sides, and it wasn't relaxed. Another termination of this face needn't have one. Such a field tilts a slab's levels, and makes its energy depend on its thickness. So its figures are unreliable, and none is given as a value.", "The cut breaks 11.8 Ta–Co (2.46 to 2.58 Å), 5.9 Co–Al (2.51 Å), 5.9 Co–Sb (2.53 Å), 5.9 Ta–Al (2.83 Å) and 5.9 Ta–Sb (2.98 Å) bonds per nm², for the two new faces together."], "on_the_method": {"known_error": "None applies, since it gives no value."}}, "run_times": {"this_property": ["The learned potential PET-OMat, first guess at the structure, which DFT may not use (12 atoms): 7 s on 4 vCPUs (AMD EPYC).", "The learned potential PET-OMat, screening and relaxations of candidate slabs, 4 runs (at most 128 atoms): from 28 s (1 face) to 4.0 min (13 faces) on 16 vCPUs, summing to 6.5 min.", "r²SCAN single point, 20 runs: from 24 s (36 atoms, 16 k-points, cell with vacuum) to 5.0 min (72 atoms, 56 k-points, cell with vacuum) on 16 vCPUs (Intel Xeon), summing to 39 min.", "r²SCAN single point, 7 runs: from 24 s (12 atoms, 60 k-points) to 67 s (24 atoms, 16 k-points, cell with vacuum) on 4 vCPUs (Intel Xeon), summing to 5.5 min.", "r²SCAN relaxation in a fixed cell, 12 runs (cell with vacuum): from 28 s (24 atoms, 9 k-points, 6 steps) to 4.1 min (60 atoms, 36 k-points, 5 steps) on 16 vCPUs (Intel Xeon), summing to 19 min.", "r²SCAN single point with band energies, 3 runs (cell with vacuum): from 2.4 min (36 atoms, 100 k-points, bands at 28 k-points) to 7.9 min (72 atoms, 50 k-points, bands at 18 k-points) on 16 vCPUs (Intel Xeon), summing to 17 min.", "r²SCAN single point with band energies, 2 runs (12 atoms, bands at 1 k-point): 16 s (32 k-points) and 22 s (75 k-points) on 4 vCPUs (Intel Xeon).", "HSE06 single point with band energies (12 atoms, 75 k-points, bands at 3 k-points): 61 s on 16 vCPUs (Intel Xeon).", "HSE06 single point, 4 runs (cell with vacuum): from 1.8 min (24 atoms, 16 k-points) to 9.4 min (48 atoms, 8 k-points) on 16 vCPUs (Intel Xeon), summing to 17 min.", "Together these used 27 vCPU-hours.", "These runs were for 6 cuts of its faces together."]}}